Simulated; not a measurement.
{"formula": "Y2MgPtO6", "space_group": "R3", "property": "spin–orbit splittings at the band edges", "method": {"name": "r²SCAN with spin–orbit coupling", "program": "dft", "known_error": "In our tests on 11 semiconductors with no atom heavier than tellurium, r²SCAN's split-off energies were typically 5% under the measured ones (in Carrier and Wei, arXiv:cond-mat/0403409), while its gaps are usually too narrow, and its spin splittings have had only one test against measurement (Sakano et al., arXiv:1205.3005)."}, "notes": ["The bands, and so the gap, were made self-consistent with spin–orbit coupling, with no atom moved.", "Coordinates of k are in the reciprocal axes of the conventional cell.", "The remaining notes are on the crystal's structure and ground state.", "In our tests on compounds of Rh, Ir, Pd, Pt or Au with oxygen or a halogen, the gap in r²SCAN was typically 30 to 50% narrower than HSE06's, which may itself be too wide."], "structure": {"cell": {"a": 5.499, "c": 13.657}, "sites": [["Y", "3a", 0, 0, 0], ["Y", "3a", 0, 0, 0.4965], ["Mg", "3a", 0, 0, 0.2251], ["Pt", "3a", 0, 0, 0.718], ["O", "9b", 0.0682, 0.3464, 0.7942], ["O", "9b", 0.0702, 0.7176, 0.2953]], "relaxed_in": "r²SCAN", "starting_structure": "a calculated one from the Alexandria database"}, "values": {"r²SCAN_gap_without_the_coupling_eV": 2.74, "r²SCAN_gap_with_the_coupling_eV": 2.71, "valence_top_at": "near k = (0.44, −0.44, 1.06)", "conduction_bottom_at": "near k = (0.5, −0.49, 0.99)", "valence_spin_splitting_meV": 28, "valence_spin_splitting_coefficient_α_eV_Å": 0.2, "conduction_spin_splitting_meV": 1, "conduction_spin_splitting_coefficient_α_eV_Å": 0.06}, "ground_state": {"method": "r²SCAN", "program": "dft", "energy_above_hull_meV_per_atom": 81, "magnetic_order": "none"}, "notes_on_the_results": {"notes": ["Without the coupling, neither edge is a threefold level that lies clear of the other bands, so no split-off energy is given.", "Spins at the valence edge: the band's two branches lie 28 meV apart. The edge lies 0.082 Å⁻¹ from the zone-boundary point k = (0, 0.5, 1), where time reversal makes them meet, and 6.6 meV higher than the band there. Near that point they part by 2αk, with a linear coefficient α of 0.20 eV Å roughly along [1 3 0], 0.06 roughly along [1 0 0], and next to nothing at right angles to both. The spins keep mostly to one axis, roughly along [0 3 1]. Their component along it makes up 94% of their squared length, with each direction of k weighted by its splitting squared. The points that are equivalent to it, or nearly, have other axes, and over them all the share is 37%. Rashba's pattern makes up 14% of the spins' squared length, with the same weights.", "Spins at the conduction edge: the band's two branches lie 1.4 meV apart. The edge lies 0.018 Å⁻¹ from the zone-boundary point k = (0, 0.5, 1), where time reversal makes them meet, and under 1 meV lower than the band there. Near that point they part by 2αk, with a linear coefficient α of 0.06 eV Å roughly along [3 1 −1], under 0.05 roughly along [2 0 1], and next to nothing at right angles to both. The spins mix Rashba's pattern with a radial one. Their component along any one axis makes up at most 84% of their squared length, with each direction of k weighted by its splitting squared. The points that are equivalent to it, or nearly, have other axes, and over them all the share is 36%. Rashba's pattern makes up 77% of the spins' squared length, with the same weights.", "The remaining notes are on the crystal's structure and ground state.", "Another structure of this formula, one built by analogy with a form of Gd₂MgPtO₆, in space group P2_1/c, lies 60 meV per atom below the crystal."]}, "run_times": {"this_property": ["r²SCAN+SOC single point with band energies (10 atoms, 98 k-points, with a search for the band edges over many further k-points): 16 s on 16 vCPUs (AMD EPYC)."]}}